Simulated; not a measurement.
{"formula": "W3Se4S2", "space_group": "P-6m2", "property": "a calculation that gave no result", "of": {"calculation": "the study of a defect in HSE06", "settings": {"put": "Re", "on": "W"}}, "method": {"name": "the study of a defect in HSE06, for the crystal as relaxed in r²SCAN+rVV10", "program": "VASP 6.6.1"}, "notes": ["The remaining notes are on the crystal's structure and ground state.", "With spin–orbit coupling a gap in r²SCAN+rVV10 is usually too narrow, so it needn't be nearer the real one than the gap without."], "caution": "The crystal's structure or ground state is in some doubt; see the notes after the results.", "structure": {"cell": {"a": 3.253, "c": 20.001}, "sites": [["W", "1a", 0, 0, 0], ["W", "2h", "1/3", "2/3", 0.3197], ["Se", "2g", 0, 0, 0.2356], ["Se", "2g", 0, 0, 0.4038], ["S", "2h", "1/3", "2/3", 0.0768]], "relaxed_in": "r²SCAN+rVV10", "starting_structure": "a calculated one from the Alexandria database"}, "ground_state": {"method": "r²SCAN+rVV10", "program": "our DFT code", "energy_above_hull_meV_per_atom": 21, "magnetic_order": "none"}, "notes_on_the_results": {"notes": ["Not enough of the hybrid's runs finished soundly to give an energy.", "The remaining notes are on the crystal's structure and ground state.", "At its size, the gap in r²SCAN+rVV10 is typically 20 to 40% too narrow, by our tests, and can be under half the real one."]}, "run_times": {"this_calculation": ["Our DFT code, r²SCAN single point, 2 runs (9 atoms): 12 s (98 k-points) and 19 s (288 k-points) on 4 vCPUs (AMD EPYC).", "Our DFT code, r²SCAN single point with band energies, 3 runs (9 atoms, 200 k-points): from 18 s (bands at 6 k-points) to 24 s (bands at 79 k-points) on 4 vCPUs (AMD EPYC), summing to 65 s.", "Our DFT code, HSE06 single point with band energies (9 atoms, 128 k-points, bands at 3 k-points): 1.8 min on 16 vCPUs (Intel Xeon).", "Our DFT code, HSE06 single point (9 atoms, 128 k-points): 55 s on 16 vCPUs (Intel Xeon).", "Our DFT code, r²SCAN single point with band energies (9 atoms, 162 k-points, bands at 4 k-points): 13 s on 4 vCPUs (Intel Xeon).", "Our DFT code, r²SCAN DFPT Γ-point phonons, permittivity and Born charges with their ground state (9 atoms, 200 k-points, further k-points of its own for the field's response): 65 s on 16 vCPUs (Intel Xeon).", "pydefect, finite-size charge corrections, 24 runs: 2 to 6 s each on 4 vCPUs, summing to 77 s."]}}